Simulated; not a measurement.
{"formula": "FeH", "space_group": "P6_3/mmc", "property": "magnetocrystalline anisotropy and orbital moments", "method": {"name": "r²SCAN with spin–orbit coupling, in the projected form, by second variation, summed by tetrahedra", "program": "dft", "known_error": "On 20 ferromagnetic metals in our tests, given their measured structures and orders, it had the measured easy direction for 16 and the anisotropy constant within a factor of two for 10, but another order can reverse its sign. r²SCAN has no unique form for spins that can tilt. On 60 random magnets with small cells, in the DFT code but with smearing, older PAW data and coarser k-meshes, the spin–orbit part in its multicollinear form, which we trust less, differed from the projected form's by a median of 21%, and had the other sign for 6. In the projected form, second variation came within 10% of self-consistent runs for 56 of the 58 of those that had both."}, "notes": ["The anisotropy field is 2K/M, the magnetic hardness is √(K/μ₀M²), and the bound on the energy product is for a coercivity as large as that field.", "The anisotropy is for 0 K, and includes the dipolar energy. We haven't tested the orbital moments against measurements.", "An element's sites are numbered as they come in the structure.", "The remaining notes are on the crystal's structure and ground state.", "r²SCAN can give a metal moments that are too large, or that the real one lacks, and can choose the wrong order.", "r²SCAN puts the magnetic metals Cr, Fe and Co too low in energy beside many of their compounds, so this crystal's energy above the hull may be too high."], "caution": "The crystal's structure or ground state is in some doubt; see the notes after the results.", "structure": {"cell": {"a": 2.632, "c": 9.127}, "sites": [["Fe", "2a", 0, 0, 0], ["Fe", "2c", "1/3", "2/3", 0.25], ["H", "4f", "1/3", "2/3", 0.6221]], "relaxed_in": "r²SCAN", "starting_structure": "a calculated one from the Open Quantum Materials Database"}, "values": {"anisotropy_constant_MJ_per_m3": 0.78, "anisotropy_energy_meV_per_magnetic_atom": 0.067, "easy_axis": "c", "direction_is_clear_of_the_k_point_error": true, "anisotropy_field_T": 0.89, "magnetic_hardness_parameter": 0.45, "bound_on_the_energy_product_kJ_per_m3": 934, "spin_magnetisation_T": 2.21, "orbital_moments_μB": {"spins along c": {"Fe1": 0.065, "Fe2": 0.073}, "spins along a": {"Fe1": 0.058, "Fe2": 0.061}}}, "measured": ["Measured on FeH (ε' (double hcp), P63/mmc): saturation moment per atom 1.1 μB (0 K, approximate, x about 1)."], "ground_state": {"method": "r²SCAN", "program": "dft", "energy_above_hull_meV_per_atom": 71, "magnetic_order": "ferromagnetic"}, "notes_on_the_results": {"notes": ["Spin–orbit coupling is added to the collinear state by second variation. In r²SCAN the spin moments within atomic spheres are Fe1 2.49, Fe2 2.54 μB.", "The easy axis is c. Spins at right angles to it, along a, cost 0.067 meV per magnetic atom more, so K = 0.78 MJ/m³, to within about 0.20 from the k-points and how they are summed.", "In meV per magnetic atom, the energy along a less that along c is made of +0.105 from spin–orbit coupling in second variation with smearing, −0.034 from removing the smearing and −0.004 from the dipolar fields between the atoms (without a sample's shape). Half the change in each element's spin–orbit energy is Fe +0.106, H +0.000. That splits what two elements cause together equally between them, and would add up to the first part if second order were exact.", "Orbital moments are means over a site's atoms, projected on orthogonalised (Löwdin) atomic orbitals, in second variation, and positive where parallel to the atom's spin.", "The dipolar part is summed over the spin density of the run without spin–orbit coupling. It leaves out each atom's field on itself, taking an atom to be all the points that lie nearest to it. With touching spheres as the atoms, it would be −0.003 meV per magnetic atom, in place of −0.004.", "In its projected form, r²SCAN sees the spin density only along the direction that is being tested, so a tilt of the spins away from that direction has no exchange field.", "The finest k-mesh has 21,168 points. The directions' energies are summed on it by tetrahedra, which have no smearing but converge more slowly with the k-mesh. The density, the spin and orbital moments and the elements' shares have a Gaussian smearing of 0.1 eV. The PAW data and the cutoff, of 561 eV, are the defaults of the DFT code.", "The remaining notes are on the crystal's structure and ground state.", "Another structure of this formula, one from the Materials Project in space group Fm-3m, lies 11 meV per atom below the crystal."]}, "run_times": {"this_property": ["r²SCAN single point (8 atoms, 784 k-points, spin-polarised): 28 s on 4 vCPUs (Intel Xeon).", "NumPy and SciPy, dipolar sum over the spin density: 9 s on 4 vCPUs (Intel Xeon).", "r²SCAN single point with force-theorem magnetic anisotropy, continued from the converged state, 2 runs (8 atoms, 784 k-points, spin-polarised): 3.9 min (6,272-point k-mesh for the non-self-consistent bands) and 6.7 min (21,168-point k-mesh for the non-self-consistent bands) on 4 vCPUs (Intel Xeon).", "Together these used 45 vCPU-minutes."]}}